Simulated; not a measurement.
{"title": "SiH₄(g) + Cl* → SiH₃* + HCl(g), at a surface Sn atom next to Ge on Cl-covered Ge(001)-2×1", "sort": "exchange with a surface group", "process": "epitaxy on Ge from the vapour, or its doping, pretreatment or contamination", "equation": "SiH₄(g) + Cl* → SiH₃* + HCl(g)", "surface": "Cl-covered Ge(001)-2×1: rows of dimers, eight to a cell. Each dangling bond bears Cl. The site is the two atoms of one dimer (Sn and Ge), which each bear Cl. The step takes place at the first of those two atoms. In the equation, * marks a group on the surface.", "molecules": ["silane"], "series": [{"series": "exchange with a surface group, as the reaction changes (crystal: Ge; face: (001)-2×1; cover of the other sites: Cl; at a surface Sn atom next to Ge)", "what_changes": "the reaction", "here": "SiH₄(g) + Cl* → SiH₃* + HCl(g)"}, {"series": "exchange with a surface group, as the site's atoms change (reaction: SiH₄(g) + Cl* → SiH₃* + HCl(g); crystal: Ge; face: (001)-2×1; cover of the other sites: Cl)", "what_changes": "the site's atoms", "here": "at a surface Sn atom next to Ge"}], "method": {"slab": "The slab has 7 atomic layers, and was built at the bulk's r²SCAN+rVV10 lattice constants. Its lowest two layers are held, as is the underside's ending of H. The top's reconstruction and cover were chosen, and weren't tested against others. For this record DFT relaxed all but the 64 held atoms of the slab's 160 (SnGe₁₁₁H₃₂Cl₁₆), in a periodic cell of 16.00 by 16.00 Å at 90° (2.56 nm²) that is 27.5 Å high.", "dft": "Plane-wave PAW DFT in our DFT code, with a cutoff of 510 eV (around which the plane waves fade out), the single k-point (0.25, 0.25), Gaussian smearing of 0.02 eV and a dipole correction. Each gas is one molecule in a box, at the same cutoff. Structures were converged on r²SCAN+rVV10's own forces, to 0.03 eV/Å unless a doubt says otherwise, by our optimiser, in which a learned potential only chooses the next point. Each energy is then a single point with a search for lower electronic states, magnetic ones included. The values in HSE06-D3(BJ), rev-vdW-DF2, RPBE and ωB97M-V are such single points on r²SCAN+rVV10's structures, and not those methods' own minima or saddles. RPBE has no dispersion term, so can put a state that dispersion binds, as it does a large adsorbed molecule, far too high.", "search": "Paths were searched with the potential PET-MAD (PET-MAD-S 1.6, learned from r²SCAN without spin), with D3(BJ) added. From 1 choice of reacting atoms it relaxed 112 poses with the bonds half made, tried to climb from 16 of them to saddles, and drove the bonds from 10 other starts, and found 26 paths, repeats included. 2 of the lowest paths were then tried in DFT. The record gives one that runs downhill from the gas if there is one, and otherwise the lowest, preferring those without side reactions. Each saddle has a negative curvature in DFT, and was followed down on both sides. A lower path, or another reaction altogether, may exist. Any barrier between the gas and the path's start wasn't searched for in DFT.", "clusters": "A value “on a cluster” is the slab's in ωB97M-V, plus the named method's less ωB97M-V's on H13ClGe3SiSn, which is cut from each structure around the reacting atoms, with H on its 9 cut bonds. A gas is its own cluster. Those runs are our DFT code's, all-electron and scalar-relativistic, with the functionals in x2c-TZVPPall with added diffuse functions, and with no counterpoise correction. CCSD(T) is on restricted Hartree–Fock orbitals, with a frozen core and frozen natural orbitals, in x2c-TZVPPall, and MP2 adds the step to x2c-QZVPPall with diffuse functions, without extrapolating. Whatever the cluster leaves out, such as most of a molecule's binding by dispersion, stays the hybrid's. As a test of the cut, the change from r²SCAN+rVV10 to ωB97M-V in the barrier differs by 0.06 eV between cluster and slab, or 4% of that value.", "zero_point_terms": "They are harmonic, from the vibrations of 10 atoms at and around the reacting bonds, with all the others held. Each is for r²SCAN+rVV10's own states, and needn't suit a method whose value is between others.", "warnings": "The optimiser's points go through the program's interface for dynamics, which can warn of a trajectory's energy whenever the search jumps to an unrelated structure. A real change of electronic state at a given structure shows against its single point, and is then listed as a doubt."}, "known_errors": ["This sort of step hasn't been checked against measurements. Where 17 of our saddles' energies from the gas were set against experiments, mostly for small molecules on silicon and metals, r²SCAN+rVV10 was off by 0.38 eV on average (70% of their mean size), and too low in 16. On the same structures the error was 0.30 eV (55%) in rev-vdW-DF2, 0.28 eV (51%) in RPBE.", "In 94 random steps of this kind, a second search with two to four times the tries found a path more than 0.1 eV lower, or one with no barrier, in 6, where barriers averaged 1.0 eV. Six slower ones hadn't ended, and neither search can find a mechanism that wasn't among its routes.", "On our structures, mostly of non-metals, VASP's single points repeated 133 of r²SCAN+rVV10's barriers to 0.008 eV on average (1% of their mean size), and 159 reaction energies to 0.012 eV (1%). A finer k-mesh moved such values by under 0.01 eV on average (under 1%), and by 0.17 eV at most.", "Energies are electronic ones, extrapolated to no smearing, with no zero-point, thermal or entropy terms and no spin–orbit coupling. They hold for this slab and coverage, and the slab's size wasn't varied for this case."], "reacting_bonds": {"site_and_mechanism": "the two bonds swap partners", "bonds_to_form": ["Si161–Sn11", "H162–Cl159"], "bonds_to_break": ["Si161–H162", "Sn11–Cl159"]}, "outcome": "One saddle was found on the path.", "values": [{"quantity": "barrier", "definition": "The energy of the saddle less that of the path's start.", "eV": {"r²SCAN+rVV10": 1.61, "CCSD(T) on a cluster": 1.85, "HSE06-D3(BJ)": 1.62, "rev-vdW-DF2": 1.48, "RPBE": 1.87, "ωB97M-V": 1.84}, "agreement": "The slab's 4 methods with dispersion span 0.36 eV, or 22% of r²SCAN+rVV10's value.", "zero_point_term_to_add_eV": {"r²SCAN+rVV10": -0.09}}, {"quantity": "saddle's energy from the gas", "definition": "The energy of the saddle less that of the reactants apart. It's negative where the saddle lies below the gas's level.", "eV": {"r²SCAN+rVV10": 1.43, "CCSD(T) on a cluster": 1.62, "HSE06-D3(BJ)": 1.39, "rev-vdW-DF2": 1.33, "RPBE": 2.19, "ωB97M-V": 1.6}, "agreement": "The slab's 4 methods with dispersion agree on the sign, and span 0.27 eV, or 19% of r²SCAN+rVV10's value. RPBE, without dispersion, has the same sign as r²SCAN+rVV10.", "zero_point_term_to_add_eV": {"r²SCAN+rVV10": -0.04}}, {"quantity": "reverse barrier", "definition": "The energy of the saddle less that of the path's end.", "eV": {"r²SCAN+rVV10": 1.33, "CCSD(T) on a cluster": 1.62, "HSE06-D3(BJ)": 1.41, "rev-vdW-DF2": 1.21, "RPBE": 1.3, "ωB97M-V": 1.59}, "agreement": "The slab's 4 methods with dispersion span 0.38 eV, or 29% of r²SCAN+rVV10's value.", "zero_point_term_to_add_eV": {"r²SCAN+rVV10": -0.08}}, {"quantity": "largest rise", "definition": "Each method's own largest rise from one state to a later one, between the reactants and the products, among the states that it calculated. In r²SCAN+rVV10 it's from the path's start to the saddle.", "eV": {"r²SCAN+rVV10": 1.61, "CCSD(T) on a cluster": 1.85, "HSE06-D3(BJ)": 1.62, "rev-vdW-DF2": 1.48, "RPBE": 2.19, "ωB97M-V": 1.84}, "agreement": "The slab's 4 methods with dispersion span 0.36 eV, or 22% of r²SCAN+rVV10's value.", "zero_point_term_to_add_eV": {"r²SCAN+rVV10": -0.09}}, {"quantity": "adsorption energy", "definition": "The energy of the path's start less that of the reactants apart. It's negative where the gas binds, before it reacts. Only places near the reacting sites were searched.", "eV": {"r²SCAN+rVV10": -0.18, "CCSD(T) on a cluster": -0.23, "HSE06-D3(BJ)": -0.23, "rev-vdW-DF2": -0.15, "RPBE": 0.33, "ωB97M-V": -0.24}, "agreement": "The slab's 4 methods with dispersion agree on the sign, and span 0.09 eV, or 50% of r²SCAN+rVV10's value. RPBE, without dispersion, has the opposite sign to r²SCAN+rVV10.", "zero_point_term_to_add_eV": {"r²SCAN+rVV10": 0.05}}, {"quantity": "reaction energy", "definition": "The energy of the products apart less that of the reactants apart. It's negative where the step releases energy. The surface after was relaxed from this path's end, and may not be in its lowest form.", "eV": {"r²SCAN+rVV10": 0.23, "CCSD(T) on a cluster": 0.12, "HSE06-D3(BJ)": 0.09, "rev-vdW-DF2": 0.19, "RPBE": 0.28, "ωB97M-V": 0.15}, "agreement": "The slab's 4 methods with dispersion agree on the sign, and span 0.14 eV, or 61% of r²SCAN+rVV10's value. RPBE, without dispersion, has the same sign as r²SCAN+rVV10.", "zero_point_term_to_add_eV": {"r²SCAN+rVV10": -0.01}}, {"quantity": "reaction energy before anything leaves", "definition": "The energy of the path's end less that of the reactants apart.", "eV": {"r²SCAN+rVV10": 0.1, "CCSD(T) on a cluster": 0.0, "HSE06-D3(BJ)": -0.02, "rev-vdW-DF2": 0.12, "RPBE": 0.89, "ωB97M-V": 0.01}, "agreement": "The slab's 4 methods with dispersion lie on both sides of zero, and span 0.14 eV. RPBE, without dispersion, has the same sign as r²SCAN+rVV10.", "zero_point_term_to_add_eV": {"r²SCAN+rVV10": 0.04}}, {"quantity": "desorption energy of what leaves", "definition": "The energy of the products apart less that of the path's end. It includes the surface's relaxation afterwards, and no barrier to it was searched for.", "eV": {"r²SCAN+rVV10": 0.13, "CCSD(T) on a cluster": 0.12, "HSE06-D3(BJ)": 0.12, "rev-vdW-DF2": 0.07, "RPBE": -0.61, "ωB97M-V": 0.15}, "agreement": "The slab's 4 methods with dispersion agree on the sign, and span 0.08 eV, or 62% of r²SCAN+rVV10's value. RPBE, without dispersion, has the opposite sign to r²SCAN+rVV10.", "zero_point_term_to_add_eV": {"r²SCAN+rVV10": -0.06}}], "rate_constants": {"about": "log₁₀ of rates in s⁻¹ over one saddle at one site, by harmonic transition-state theory. Each takes its method's energies, and r²SCAN+rVV10's quantum vibrations of the atoms that the zero-point terms cover, with those under 50 cm⁻¹ raised to that. The spread is that of the methods with dispersion. It isn't the whole error, since tunnelling, other paths, anharmonic motion and the other atoms' entropy are left out. None is given where a barrier is too low for the theory, or from a molecule that the method binds by under 3kT. They haven't been checked against measurements, and aren't rates of growth or etching.", "tables": [{"of": "From the gas over the saddle. It's for a free site and an ideal gas at 1 Torr, and holds while adsorbed molecules mostly desorb again. None is given where they would mostly fill the site.", "rates": [{"celsius": 300, "log10_per_second": {"r²SCAN+rVV10": -9.5, "CCSD(T) on a cluster": -11.2, "HSE06-D3(BJ)": -9.1, "rev-vdW-DF2": -8.6, "RPBE": -16.2, "ωB97M-V": -11.0}, "spread_in_decades": 2.6}, {"celsius": 400, "log10_per_second": {"r²SCAN+rVV10": -7.6, "CCSD(T) on a cluster": -9.0, "HSE06-D3(BJ)": -7.3, "rev-vdW-DF2": -6.8, "RPBE": -13.3, "ωB97M-V": -8.8}, "spread_in_decades": 2.2}, {"celsius": 500, "log10_per_second": {"r²SCAN+rVV10": -6.1, "CCSD(T) on a cluster": -7.4, "HSE06-D3(BJ)": -5.9, "rev-vdW-DF2": -5.5, "RPBE": -11.1, "ωB97M-V": -7.2}, "spread_in_decades": 1.9}]}, {"of": "From the path's start over the saddle. The molecule can desorb instead, so this doesn't rank gases by how readily they react.", "rates": [{"celsius": 300, "log10_per_second": {"r²SCAN+rVV10": null, "CCSD(T) on a cluster": -3.3, "HSE06-D3(BJ)": -1.4, "rev-vdW-DF2": null, "RPBE": null, "ωB97M-V": -3.3}}, {"celsius": 400, "log10_per_second": {"r²SCAN+rVV10": null, "CCSD(T) on a cluster": null, "HSE06-D3(BJ)": 0.7, "rev-vdW-DF2": null, "RPBE": null, "ωB97M-V": -1.0}}]}]}, "states": {"about": "All of these are r²SCAN+rVV10's, unless a key names another method. An atom's number is its place in the cell, and a bonded neighbour is any atom within about 1.3 times the sum of the covalent radii, which at a saddle can be a mere contact. Energies count from the surface before the step, with any arriving gas far away. An imaginary wavenumber is from DFT's curvature along a direction that the optimiser's model gave, so its size is a lower limit. Stiff vibrations are the harmonic ones above 1300 cm⁻¹, of the atoms around the reacting bonds alone. Bader's charges are left out where their basins were doubtful, and on a slab with covalent bonds between like atoms, where their signs can mislead. Löwdin's are on another scale, and are too positive by the electrons that their orbitals miss, as their mean shows. A slab's gap and edges are those of the whole thin slab at its k-points, surface states and underside included, so they aren't the material's own. Those points omit Γ, so they can overstate even the slab's gap, and serve only to compare states. Where a molecule has no bound empty level, its LUMO is a state of its box. The dipole is the whole cell's, and is positive where its positive end is on top.", "in_order": [{"state": "the surface before the step", "is": "a minimum", "lengths_Å": {"Sn11–Cl159": 2.33}, "bonded_neighbours_Å": {"Sn11": "Cl159 2.33, Ge23 2.62, Ge27 2.62, Ge12 2.69", "Cl159": "Sn11 2.33"}, "loewdin_charges_e": {"Sn11": 0.58, "Cl159": -0.26, "mean of all atoms": 0.03}, "gap_eV": {"r²SCAN+rVV10": 1.75, "HSE06-D3(BJ)": 2.15}, "band_edges_from_the_vacuum_eV": {"r²SCAN+rVV10": {"highest_filled": -6.61, "lowest_empty": -4.86}, "HSE06-D3(BJ)": {"highest_filled": -6.87, "lowest_empty": -4.72}}, "dipole_e_Å": -2.07}, {"state": "the arriving gas", "is": "a molecule of SiH₄", "lengths_Å": {"Si161–H162": 1.48}, "stiff_vibrations_per_cm": [2237, 2242, 2243, 2244], "bonded_neighbours_Å": {"Si161": "H164 1.48, H163 1.48, H162 1.48, H165 1.48", "H162": "Si161 1.48"}, "loewdin_charges_e": {"Si161": 0.56, "H162": -0.08, "mean of all atoms": 0.05}, "homo_lumo_gap_eV": {"r²SCAN+rVV10": 8.81, "HSE06-D3(BJ)": 9.0}}, {"state": "the path's start", "is": "a minimum", "energy_eV": -0.18, "lengths_Å": {"Si161–Sn11": 4.28, "H162–Cl159": 3.13, "Si161–H162": 1.49, "Sn11–Cl159": 2.33}, "stiff_vibrations_per_cm": [2188, 2234, 2246, 2249], "bonded_neighbours_Å": {"Sn11": "Cl159 2.33, Ge27 2.62, Ge23 2.62, Ge12 2.71", "Cl159": "Sn11 2.33", "Si161": "H165 1.48, H164 1.48, H163 1.48, H162 1.49", "H162": "Si161 1.49"}, "loewdin_charges_e": {"Sn11": 0.58, "Cl159": -0.26, "Si161": 0.55, "H162": -0.14, "mean of all atoms": 0.03}, "gap_eV": {"r²SCAN+rVV10": 1.74, "HSE06-D3(BJ)": 2.15}, "dipole_e_Å": -2.01}, {"state": "the saddle", "is": "a saddle", "energy_eV": 1.43, "lengths_Å": {"Si161–Sn11": 2.9, "H162–Cl159": 1.9, "Si161–H162": 1.67, "Sn11–Cl159": 3.35}, "angles_deg": {"H162–Si161–Sn11": 43, "Cl159–Sn11–Si161": 64, "Si161–H162–Cl159": 140, "Sn11–Cl159–H162": 32}, "imaginary_wavenumber_per_cm": 512, "stiff_vibrations_per_cm": [1400, 2217, 2265, 2290], "bonded_neighbours_Å": {"Sn11": "H162 2.02, Ge27 2.59, Ge23 2.60, Ge12 2.68, Si161 2.90", "Cl159": "none", "Si161": "H165 1.47, H164 1.47, H163 1.48, H162 1.67, Sn11 2.90", "H162": "Si161 1.67, Sn11 2.02"}, "loewdin_charges_e": {"Sn11": 0.43, "Cl159": -0.46, "Si161": 0.57, "H162": 0.04, "mean of all atoms": 0.03}, "gap_eV": {"r²SCAN+rVV10": 1.67, "HSE06-D3(BJ)": 2.07}, "dipole_e_Å": -1.66}, {"state": "the path's end", "is": "a minimum", "energy_eV": 0.1, "lengths_Å": {"Si161–Sn11": 2.58, "H162–Cl159": 1.31, "Si161–H162": 3.64, "Sn11–Cl159": 3.56}, "stiff_vibrations_per_cm": [2227, 2253, 2259, 2464], "bonded_neighbours_Å": {"Sn11": "Si161 2.58, Ge23 2.63, Ge27 2.63, Ge12 2.68", "Cl159": "H162 1.31", "Si161": "H164 1.48, H165 1.48, H163 1.48, Sn11 2.58", "H162": "Cl159 1.31"}, "loewdin_charges_e": {"Sn11": 0.26, "Cl159": -0.19, "Si161": 0.43, "H162": 0.23, "mean of all atoms": 0.03}, "gap_eV": {"r²SCAN+rVV10": 1.75, "HSE06-D3(BJ)": 2.15}, "dipole_e_Å": -1.74}, {"state": "the surface after the step", "is": "a minimum", "lengths_Å": {"Si161–Sn11": 2.59}, "stiff_vibrations_per_cm": [2235, 2258, 2269], "bonded_neighbours_Å": {"Sn11": "Si161 2.59, Ge23 2.62, Ge27 2.63, Ge12 2.69", "Si161": "H165 1.48, H164 1.48, H163 1.48, Sn11 2.59"}, "loewdin_charges_e": {"Sn11": 0.24, "Si161": 0.43, "mean of all atoms": 0.03}, "gap_eV": {"r²SCAN+rVV10": 1.75, "HSE06-D3(BJ)": 2.15}, "band_edges_from_the_vacuum_eV": {"r²SCAN+rVV10": {"highest_filled": -6.4, "lowest_empty": -4.65}, "HSE06-D3(BJ)": {"highest_filled": -6.65, "lowest_empty": -4.5}}, "dipole_e_Å": -1.76}, {"state": "the leaving gas", "is": "a molecule of HCl", "lengths_Å": {"H162–Cl159": 1.28}, "stiff_vibrations_per_cm": [2972], "bonded_neighbours_Å": {"Cl159": "H162 1.28", "H162": "Cl159 1.28"}, "loewdin_charges_e": {"Cl159": -0.19, "H162": 0.28, "mean of all atoms": 0.05}, "homo_lumo_gap_eV": {"r²SCAN+rVV10": 7.77, "HSE06-D3(BJ)": 8.29}}]}, "structures": {"about": "Positions in Å of the reacting groups and the atoms that hold them, with the vacuum along +z. The slab is periodic in its plane, so two bonded atoms may be printed a cell apart. The minima and saddles are r²SCAN+rVV10's.", "the path's start": "Sn11 8.71 8.01 15.57; Ge12 11.42 8.02 15.41; Ge23 8.07 5.94 14.11; Ge27 8.07 10.06 14.07; Cl159 7.60 8.17 17.61; Si161 10.11 6.48 19.31; H162 10.09 6.29 17.84; H163 11.28 5.76 19.87; H164 10.22 7.93 19.61; H165 8.86 5.93 19.89", "the saddle": "Sn11 8.78 7.99 15.43; Ge12 11.45 8.00 15.38; Ge23 8.04 5.91 14.05; Ge27 8.06 10.09 14.09; Cl159 6.00 9.62 16.35; Si161 8.12 7.86 18.25; H162 7.47 8.55 16.87; H163 9.33 7.00 18.23; H164 8.35 9.11 18.98; H165 6.91 7.10 18.61", "the path's end": "Sn11 8.71 7.96 15.71; Ge12 11.36 7.99 15.36; Ge23 8.09 5.99 14.09; Ge27 8.10 10.01 14.18; Cl159 6.09 9.95 17.09; Si161 8.38 7.68 18.26; H162 5.15 9.06 17.30; H163 9.39 6.68 18.67; H164 8.64 9.00 18.87; H165 7.00 7.20 18.51"}, "run_times": ["relaxations with the learned potential PET-MAD and D3(BJ) (160 atoms): 30 s on 8 vCPUs (AMD EPYC).", "search for the step's paths with the learned potential PET-MAD and D3(BJ) (165 atoms): 1,934 s on 16 vCPUs (Intel Xeon).", "r²SCAN+rVV10 relaxation in our DFT code, with the learned potential PET-MAD choosing the steps, 3 runs (160 to 165 atoms): 192 to 479 s each on 16 vCPUs (AMD EPYC, Intel Xeon).", "r²SCAN+rVV10 single point in our DFT code, with a search for lower electronic states, 5 runs (160 to 165 atoms): 322 to 904 s each on 16 vCPUs (AMD EPYC, Intel Xeon).", "r²SCAN+rVV10 relaxation of a molecule in our DFT code, with the learned potential PET-MAD choosing the steps, 2 runs (2 to 5 atoms): 19 to 20 s each on 8 vCPUs (AMD EPYC, Intel Xeon).", "r²SCAN+rVV10 single point of a molecule in our DFT code, with a search for lower electronic states, 2 runs (2 to 5 atoms): 20 to 28 s each on 8 vCPUs (AMD EPYC, AMD EPYC 9755).", "r²SCAN+rVV10 search for saddles and their ends in our DFT code, with the learned potential PET-MAD choosing the steps (165 atoms): 4,364 s on 16 vCPUs (Intel Xeon).", "a run of our DFT code that needed more memory (165 atoms): 284 s on 16 vCPUs (AMD EPYC).", "r²SCAN+rVV10 single point in our DFT code, with a search for lower electronic states (165 atoms): 249 s on 32 vCPUs (AMD EPYC 9755).", "rev-vdW-DF2 single point of a molecule in our DFT code, with a search for lower electronic states, 2 runs (2 to 5 atoms): 10 to 15 s each on 8 vCPUs (AMD EPYC, Intel Xeon).", "RPBE single point of a molecule in our DFT code, with a search for lower electronic states, 2 runs (2 to 5 atoms): 6 to 8 s each on 8 vCPUs (AMD EPYC, Intel Xeon).", "HSE06-D3(BJ) single point of a molecule in our DFT code, with a search for lower electronic states, 2 runs (2 to 5 atoms): 13 to 15 s each on 8 vCPUs (AMD EPYC, AMD EPYC 9755).", "ωB97M-V single point of a molecule in our DFT code, with a search for lower electronic states, 2 runs (2 to 5 atoms): 37 to 45 s each on 8 vCPUs (AMD EPYC, Intel Xeon).", "rev-vdW-DF2 single point in our DFT code, with a search for lower electronic states (160 atoms): 291 s on 16 vCPUs (Intel Xeon 6975P-C).", "RPBE single point in our DFT code, with a search for lower electronic states (160 atoms): 544 s on 16 vCPUs (Intel Xeon).", "HSE06-D3(BJ) single point in our DFT code, with a search for lower electronic states (160 atoms): 42 s on one H100.", "ωB97M-V single point in our DFT code, with a search for lower electronic states (160 atoms): 130 s on one H100.", "rev-vdW-DF2 single points on 4 structures in our DFT code, with a search for lower electronic states (165 atoms): 1,340 s on 16 vCPUs (Intel Xeon).", "RPBE single points on 4 structures in our DFT code, with a search for lower electronic states (165 atoms): 902 s on 16 vCPUs (AMD EPYC).", "HSE06-D3(BJ) single points on 4 structures in our DFT code, with a search for lower electronic states (165 atoms): 176 s on one H100.", "ωB97M-V single points on 4 structures in our DFT code, with a search for lower electronic states (165 atoms): 546 s on one H100.", "r²SCAN+rVV10 force constants by finite differences in our DFT code, 5 runs (160 to 165 atoms): 1,646 to 3,245 s each on 16 vCPUs (AMD EPYC, Intel Xeon).", "r²SCAN+rVV10 force constants by finite differences in our DFT code, 2 runs (2 to 5 atoms): 34 to 48 s each on 8 vCPUs (AMD EPYC, Intel Xeon).", "single points of a molecule or a capped cluster in HSE06-D3(BJ), ωB97M-V, r²SCAN+rVV10, in a triple-zeta basis, in our DFT code, 7 runs (2 to 19 atoms): 3 to 29 s each on 8 vCPUs (AMD EPYC, Intel Xeon).", "CCSD(T) of a molecule or a capped cluster in a triple-zeta basis, with MP2 in a quadruple-zeta one, in our DFT code, 5 runs (14 to 19 atoms): 47 to 195 s each on 16 vCPUs (AMD EPYC, Intel Xeon).", "CCSD(T) of a molecule or a capped cluster in a triple-zeta basis, with MP2 in a quadruple-zeta one, in our DFT code, 2 runs (2 to 5 atoms): 4 s each on 8 vCPUs (AMD EPYC, Intel Xeon)."]}